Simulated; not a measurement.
{"formula": "Sm2RuGe2", "space_group": "C2/m", "property": "plasma frequency and Fermi velocity", "method": {"name": "r²SCAN", "program": "Our DFT code and BoltzTraP2 26.3.1", "known_error": "In our tests on 28 metals, its plasma frequencies missed the measured ones by 13% in the median and were mostly too high, most of all in the magnets Fe and FeSn, at 1.7 and 2.6 times the measured."}, "notes": ["BoltzTraP2 interpolated the bands from 850 irreducible k-points. The sums over the Fermi surface are at 300 K, without spin–orbit coupling. The plasma frequency is Drude's, unscreened. All electrons are taken to have one mean free path λ, which isn't calculated. Correlations that make electrons heavier are left out.", "These are the figures of the magnetic order that is given, and can change much with that order.", "The remaining notes are on the crystal's structure and ground state.", "Sm is calculated as trivalent, with its 4f electrons held in the core, so their moment and levels are left out. Its PAW file is pslibrary's, regenerated with an added f projector that was set by agreement with VASP."], "caution": "The crystal's structure or ground state is in some doubt; see the notes after the results.", "structure": {"cell": {"a": 11.024, "b": 4.314, "c": 10.427, "beta": 119.22}, "sites": [["Sm", "4i", 0.0018, 0, 0.1735], ["Sm", "4i", 0.1849, 0, 0.6082], ["Ru", "4i", 0.2731, 0, 0.1241], ["Ge", "4i", 0.3473, 0, 0.933], ["Ge", "4i", 0.4948, 0, 0.6273]], "relaxed_in": "r²SCAN", "starting_structure": "a measured one from the Crystallography Open Database"}, "values": {"plasma_frequency_eV": 1.99, "rms_fermi_velocity_1e5_m_per_s": 2.39, "resistivity_times_mean_free_path_1e-16_ohm_m2": 33.3, "lowest_plasma_frequency_eV": 1.76, "highest_plasma_frequency_eV": 2.15, "resistivity_times_mean_free_path_along_best_axis_1e-16_ohm_m2": 27.4, "resistivity_times_mean_free_path_along_worst_axis_1e-16_ohm_m2": 41.6, "spin_polarisation_of_current_percent": 23}, "ground_state": {"method": "r²SCAN", "program": "our DFT code", "energy_above_hull_meV_per_atom": 16, "magnetic_order_without_4f_moments": "ferromagnetic", "kind_of_order_is_decided_in_this_method": false}, "notes_on_the_results": {"notes": ["The plasma frequency is 2.15 eV along b, 2.04 at 14° from the normal to the bc plane and 1.76 at 14° from c, with a root mean square of 1.99.", "The resistivity times λ is 27.4 × 10⁻¹⁶ Ω m² along b, 33.7 at 12° from the normal to the bc plane and 41.6 at 12° from c, with a harmonic mean of 33.3.", "The mean plasma frequency is 1.56 eV for the majority spin and 1.24 eV for the minority spin, which add in squares. In these sums the two spins have 0.41 and 0.17 states per eV and atom, with root-mean-square velocities of 2.23 and 2.76 × 10⁵ m/s. With one relaxation time, the current's spin polarisation is 23%, in favour of the majority spin.", "The remaining notes are on the crystal's structure and ground state.", "The magnetic order is undecided, since the lowest states are too close to rank with confidence. DFT often gives a metal weak moments, outside its 4f shells, that the real one lacks, so this one's may not be real."]}, "run_times": {"this_property": ["Our DFT code, r²SCAN single point with band energies, 5 runs (10 atoms, 480 k-points, spin-polarised): from 66 s (bands at 124 k-points) to 1.9 min (bands at 320 k-points) on 16 vCPUs, summing to 7.5 min.", "BoltzTraP2, band interpolation and Boltzmann transport, 3 runs (10 atoms, 11 bands): from 3 s (124 irreducible k-points) to 4 s (850 irreducible k-points) on 4 vCPUs (Intel Xeon), summing to 10 s.", "Together these used 2.0 vCPU-hours."]}}